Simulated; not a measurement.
{"formula": "Au4Zn3", "space_group": "Im-3m", "property": "relaxed structure and formation energy", "method": {"name": "r²SCAN", "program": "dft", "known_error": "On alloys and other crystals with few anions or none in our tests, it missed measured formation enthalpies by 0.05 eV per atom and volumes by 1.5% on average. Its competing phases and elements may have used any of our builds. Put on one zero, their energies agreed within 0.13 meV per atom in nine of ten, but about one magnetic run in fifty ended in another state."}, "notes": ["A learned potential took the relaxation's first steps, and DFT finished it. No distortion of lower symmetry was looked for, except any that an order of spins or orbitals brings, so the crystal may be unstable against one.", "The values with spin–orbit coupling rest on a further run, with no atom moved. All the others leave it out.", "The hull is built from a list of measured and predicted phases of these elements, in the same method. Most of those were relaxed by a learned potential and then loosely by DFT, which in a few left the potential's cell as it was.", "In our tests the cohesive energies of 22 transition metals missed by 0.4 eV per atom on average, and a compound carries its elements' errors in proportion.", "The states at the Fermi level are averaged over about 0.1 eV.", "The formation energy is relative to fcc Au and hcp Zn."], "values": {"formation_energy_eV_per_atom": -0.173, "energy_above_hull_meV_per_atom": 36, "cohesive_energy_eV_per_atom": 2.76, "band_gap_eV": 0.0, "states_at_fermi_level_per_eV_per_atom": 0.29, "unenhanced_sommerfeld_coefficient_mJ_per_K2_per_mol_of_atoms": 0.68, "density_g_per_cm3": 13.77, "volume_Å3_per_atom": 16.95, "magnetic_order": "none", "formation_energy_with_spin_orbit_eV_per_atom": -0.172, "band_gap_with_spin_orbit_eV": 0.0, "states_at_fermi_level_with_spin_orbit_per_eV_per_atom": 0.3, "dimensions_of_bonding": 3, "is_polar": false, "nearest_neighbours_Å": {"Au–Zn": 2.68}, "neighbours": {"Au": "6 Zn at 2.68 Å and 6 Au at 3.10 Å", "Zn": "8 Au at 2.68 Å and 4 Zn at 3.10 Å [distorted cuboctahedron]"}, "lowest_mixture_of_other_formulas": [{"formula": "Au5Zn3", "space_group": "Ibam", "share_of_atoms": 0.571, "formation_energy_eV_per_atom": -0.192, "structure_is_from": "the Materials Project"}, {"formula": "AuZn", "space_group": "P2_13", "share_of_atoms": 0.429, "formation_energy_eV_per_atom": -0.232, "structure_is_by_analogy": true}], "energy_above_that_mixture_meV_per_atom": 36}, "structure": {"cell": {"a": 6.191}, "sites": [["Au", "8c", 0.25, 0.25, 0.25], ["Zn", "6b", 0, 0.5, 0.5]], "relaxed_in": "r²SCAN", "before_relaxation": {"source": "a calculated one from the Open Quantum Materials Database", "space_group": "Im-3m", "cell": {"a": 6.268}, "sites": [["Au", "8c", 0.25, 0.25, 0.25], ["Zn", "6b", 0, 0.5, 0.5]]}}, "notes_on_the_results": {"notes": ["Another structure of this formula, one from Alexandria in space group R-3, lies 21 meV per atom below the crystal. That structure has a formation energy of −0.194 eV per atom and 16.0 Å³ per atom, and is listed with 14 atoms in its primitive cell. On its own mesh of k-points, that structure's gap is zero in r²SCAN.", "The AuZn in the mixture lies 10 meV per atom below a measured form, which is in space group Pm-3m (COD 1510322).", "No lower state came from starting with parallel spins."]}, "run_times": {"relaxation_and_ground_state": ["The learned potential PET-MAD, first guess at the structure, which DFT may not use (7 atoms): 13 s on 4 vCPUs (AMD EPYC).", "r²SCAN single point, 5 runs (7 atoms): from 6 s (7×7×7 k-mesh, light settings) to 8 s (7×7×7 k-mesh, spin-polarised, light settings) on 4 vCPUs (AMD EPYC), summing to 34 s.", "r²SCAN relaxation (7 atoms, 7×7×7 k-mesh, 5 steps): 10 s on 4 vCPUs (AMD EPYC).", "r²SCAN single point with band energies (7 atoms, 8×8×8 k-mesh, bands at 72 k-points): 10 s on 4 vCPUs (AMD EPYC).", "r²SCAN single point with density of states (7 atoms, 6×6×6 k-mesh, 12×12×12 k-mesh for the density of states): 11 s on 4 vCPUs (AMD EPYC).", "r²SCAN+SOC single point with density of states (7 atoms, 6×6×6 k-mesh, 12×12×12 k-mesh for the density of states): 9 s on 16 vCPUs (AMD EPYC).", "Together these used 7.6 vCPU-minutes."]}}